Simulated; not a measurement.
{"formula": "Er2Co7B3", "space_group": "P6/mmm", "property": "magnetic ground state among collinear orders", "method": {"name": "r²SCAN", "program": "our DFT code", "known_error": "On metals of V to Ni other than oxides and halides in our tests, it told rightly whether a magnet has a net moment or is an antiferromagnet in 82 of 96, made strong magnets' net moments 14% too large on average, and gave moments to 13 of 22 that have no magnetic order. Its competing phases and elements may have used any of our builds. Put on one zero, their energies agreed within 0.13 meV per atom in nine of ten, but about one magnetic run in fifty ended in another state."}, "notes": ["The moments are spins alone, and a site's is that within a sphere whose radius is about 0.4 of its atom's shortest bond.", "A label such as Er1 counts that element's sites, in the structure's order.", "Moments that are too large can reverse the polarisation's sign, as they do in iron.", "Er is calculated as trivalent, with its 4f electrons held in the core, so their moment and levels are left out. Its PAW file is pslibrary's, regenerated with an added f projector that was set by agreement with VASP.", "r²SCAN puts the magnetic metals Cr, Fe and Co too low in energy beside many of their compounds, so one that has been made can seem unstable, most of all where that element is among its competing phases.", "In our tests r²SCAN made most magnetic metals' net moments too large, a few by over half. A weak moment can be several times too large, and even a large one may not be real."], "caution": "Some of these results are doubtful; see the notes after them.", "structure": {"cell": {"a": 4.996, "c": 12.588}, "sites": [["Er", "1a", 0, 0, 0], ["Er", "1b", 0, 0, 0.5], ["Er", "2e", 0, 0, 0.2641], ["Co", "2c", "1/3", "2/3", 0], ["Co", "6i", 0.5, 0, 0.1533], ["Co", "6i", 0.5, 0, 0.385], ["B", "2d", "1/3", "2/3", 0.5], ["B", "4h", "1/3", "2/3", 0.2706]], "relaxed_in": "r²SCAN", "starting_structure": "a calculated one from the Materials Project"}, "values": {"magnetic_order_without_4f_moments": "ferromagnetic", "kind_of_order_is_decided_in_this_method": false, "net_moment_without_4f_moments_μB_per_formula_unit": 5.66, "magnetisation_without_4f_moments_T": 0.49, "site_moments_without_4f_moments_μB": {"Er1": -0.2, "Er2": -0.03, "Er3": -0.12, "Co1": 1.91, "Co2": [1.4, 1.33], "Co3": 0.22, "B2": -0.03}, "spin_polarisation_at_fermi_level_percent_without_4f_moments": -42, "list_of_orders": [{"order": "parallel spins", "energy_meV_per_magnetic_atom": 0}, {"order": "spins opposed in none of the Co1–Co2 pairs at 2.41 Å, none of the Co2–Co2 pairs at 3.82 Å and all at 8.70 Å", "energy_meV_per_magnetic_atom": 3.0}, {"order": "spins opposed in 1/6 of the Co1–Co2 pairs at 2.41 Å, none of the Co2–Co2 pairs at 3.82 Å and none at 8.70 Å", "energy_meV_per_magnetic_atom": 66}]}, "ground_state": {"method": "r²SCAN", "program": "our DFT code", "energy_above_hull_meV_per_atom": 24}, "notes_on_the_results": {"notes": ["By their coarse meshes of k-points, the list's energies can be several meV off.", "The polarisation is averaged over about 0.1 eV, and is negative since it favours the minority spin.", "The magnetic order is undecided, since the lowest states are too close to rank with confidence. One of them has opposed spins and no net moment, and the values are for another.", "This is the lowest state found from 53 collinear starts. The list's distances and energies, per magnetic atom, are from rougher runs with fewer k-points, on the structure relaxed from parallel spins. With the two compared states relaxed and with the full k-points, the best other state lies 2.6 meV per magnetic atom higher. The list leaves out further states, from +69 up. The atoms that count as magnetic here are 4/7 of the Co.", "In its magnetic order, a distortion shifts atoms by up to 0.03 Å, which is averaged out in the structure that is given.", "The search for the ground state has two passes, and its times and messages cover both. That descent is used where it ends clearly lower. The competing phases had no such descent, so a magnetic one may have a lower state too, which would raise the crystal against it. Other runs, those with parallel spins too, may have ended in higher fillings of the orbitals with no warning, so the differences between the magnetic orders can be off either way.", "The filling of the orbitals can lower the symmetry, and so split sites and k-points that would be equivalent. The space group, polarity and names of k-points here are those of the structure with any slight distortion averaged out. To within 0.01 Å, the relaxed atoms themselves have the space group Cmmm."]}}